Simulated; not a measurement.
{"layers_of": "MeCp", "formula": "C6H7", "series": "Only the coverage changes.", "abbreviations": {"MeCp": "methylcyclopentadienyl, C6H7"}, "face": "Ir(100)", "about": "Part of a network of reactions for the thermal atomic layer deposition of Ir on itself. The slab was cut from the crystal at rev-vdW-DF2's lattice (a = 3.859 Å), and is 7.7 Å thick, with its lowest 60% of atoms held. In rev-vdW-DF2 its surface energy is 22% above that of the lowest face that was tried, (111). In rev-vdW-DF2's tests of this slab with Cl, CO and an adatom, a finer k-mesh than the energies' moved an energy of adsorption by up to 0.009 eV (0.5%), a wider cell (where the site was the same) by 0.02 eV (0.9%), and more held layers by 0.06 eV (3.3%), where the percentages are of those energies' mean size. This face is as it was cut. A real clean Ir(100) takes on a denser, nearly hexagonal top layer, which many adsorbates undo, and which wasn't calculated.", "method": "Plane-wave PAW DFT in our DFT code. rev-vdW-DF2 made the structures and vibrations, from starts that learned potentials proposed, and r²SCAN+rVV10, optB88-vdW and RPBE are single points on those structures. optB88-vdW is close kin to rev-vdW-DF2, so their agreement shows little. RPBE has no dispersion, so it binds large fragments too weakly, to the slab and to each other. A star marks what is adsorbed. Energies are electronic, with no zero-point energy unless they say so. PET-MAD ran with D3 dispersion. The slab is Ir80, with its lowest 48 atoms held, in a cell of 1.19 nm² by 27.5 Å, with a dipole correction. Its k-mesh is 2×2 shifted for structures and 3×3 shifted for energies, which are extrapolated from a Gaussian smearing of 0.2 eV. Each energy had a search for lower electronic states. rev-vdW-DF2's also tested for a magnet, and the other methods have spin only where it found one. Each layer is the lowest that was found with every copy whole and touching the slab, and with no atom of the slab over about 1.8 Å from its site. It has to repeat with the cell, so an order that doesn't fit is missed. Copies may not come within bonding distance, of about 1.25 single bonds, except by metal, Si or B atoms, or as bare P. Nothing here tests a layer against breaking up, or against a compound of the film. The cell holds only a few copies, and some counts can't pack evenly in it. So where the binding jumps, and by how much, depends on the cell as well as on the ligand. ", "known_errors": ["Against 9 binding energies of H, O and small molecules on Ru, Rh and Ir, derived from measurements, the mean absolute error was 0.33 eV (29% of the mean size) in rev-vdW-DF2, 0.49 (43%) in r²SCAN+rVV10, 0.33 (29%) in optB88-vdW and 0.29 (25%) in RPBE. In rev-vdW-DF2, all of them were too strong. RPBE's error is mostly that of NH₃ and two alkanes, which it binds too weakly or not at all. In rev-vdW-DF2, 7 differences between them of over 0.2 eV (0.61 on average) were 25% off, and 100% had the right sign. So rev-vdW-DF2 missed our pass mark (0.2 eV and 25%, with differences under 50% off and 85% right in sign). Trends between faces are barely tested. No measured case had a halogen, a precursor or a large ligand, or was on Mo or a compound.", "Against the 7 densest layers seen in vacuum on Ru and Rh, the mean absolute error was 0.10 of a layer (17% of the mean size) in rev-vdW-DF2, 0.14 (23%) in r²SCAN+rVV10, 0.10 (17%) in optB88-vdW and 0.08 (14%) in RPBE. Ours end where one more molecule binds by under 30 kT, partly at assumed temperatures, and Cl's and Br's were 56% and 31% too dense in rev-vdW-DF2, though slow sticking may limit the measured ones. Against 2 measured falls of binding with coverage on Ru, the mean absolute error was 0.18 eV (41% of the mean size) in rev-vdW-DF2, 0.15 (34%) in r²SCAN+rVV10, 0.18 (40%) in optB88-vdW and 0.07 (16%) in RPBE. So rev-vdW-DF2 met our pass mark (20% in the layers, and 0.2 eV and 50% in the falls). No measured case was of a large ligand, or on Mo or a compound.", "For 42 random fragments and faces, a search twice as long from another seed differed by 0.010 eV a copy on average over 216 counts (4% of their mean change with coverage), and 0.24 at worst, where no atom of the slab had moved by over 0.8 Å. Where one had, it was 0.037 eV a copy on average over 69 counts (11% of their mean change with coverage), and 0.23 at worst.", "In 54 random cases with no spin in the narrower cells, VASP's r²SCAN+rVV10 gave the changes in a copy's mean energy with coverage within 0.011 eV of this program's on average (2.4% of their mean size), and 0.05 eV at worst."], "search": "At each count the learned potential PET-MAD began 48 to 96 relaxations, of ordered and random arrangements and of changes to the lowest. Another learned potential also ranked the lowest, with short anneals. DFT relaxed up to 5 of each count, and a lower one may exist.", "reaction": "6 CH4(g) → (MeCp)* + 8.5 H2(g)", "how_to_read": "A further copy's energy is the mean for those added since the row before. Structures have z from the clean slab's highest atom, and leave out H. Distances between copies leave out H.", "clean_face_in_rev-vdW-DF2": {"sides_Å": [[10.91, 0.0], [0.0, 10.91]], "repeats_of_its_smallest_cell": 16, "work_function_eV": 5.81, "highest_atoms_Å": "Ir 1.36 1.36 -1.82; Ir 1.36 4.09 -1.82; Ir 1.36 6.82 -1.82; Ir 1.36 9.55 -1.82; Ir 4.09 1.36 -1.82; Ir 4.09 4.09 -1.82; Ir 4.09 6.82 -1.82; Ir 4.09 9.55 -1.82; Ir 6.82 1.36 -1.82; Ir 6.82 4.09 -1.82; Ir 6.82 6.82 -1.82; Ir 6.82 9.55 -1.82; Ir 9.55 1.36 -1.82; Ir 9.55 4.09 -1.82; Ir 9.55 6.82 -1.82; Ir 9.55 9.55 -1.82; Ir 0.00 0.00 0.00; Ir 0.00 2.73 0.00; Ir 0.00 5.46 0.00; Ir 0.00 8.19 0.00; Ir 2.73 0.00 0.00; Ir 2.73 2.73 0.00; Ir 2.73 5.46 0.00; Ir 2.73 8.19 0.00; Ir 5.46 0.00 0.00; Ir 5.46 2.73 0.00; Ir 5.46 5.46 0.00; Ir 5.46 8.19 0.00; Ir 8.19 0.00 0.00; Ir 8.19 2.73 0.00; Ir 8.18 5.46 0.00; Ir 8.19 8.19 0.00"}, "layers": [{"copies": 1, "per_nm²": 0.8, "each_further_copy_eV": {"rev-vdW-DF2": 3.3, "r²SCAN+rVV10": 3.74, "optB88-vdW": 3.42, "RPBE": 5.59, "range": "2.29 eV, 57% of their mean size (0.44 eV without RPBE)", "signs": "agree"}, "in_rev-vdW-DF2": {"copies_by_their_bonds": {"C to 1 Ir (×5)": 1}, "bonds_to_the_slab_Å": {"C–Ir": "2.14 to 2.32"}, "mean_bader_charge_e": -0.11, "work_function_eV": 4.8, "largest_move_of_a_slab_atom_Å": 0.13, "structure_Å": "C 13.00 9.43 2.99; C 12.76 8.18 2.19; C 13.70 7.09 2.15; C 12.99 5.80 2.05; C 11.52 6.11 2.01; C 11.39 7.61 2.04"}}, {"copies": 2, "per_nm²": 1.7, "each_further_copy_eV": {"rev-vdW-DF2": 3.39, "r²SCAN+rVV10": 3.84, "optB88-vdW": 3.5, "RPBE": 5.75, "range": "2.36 eV, 57% of their mean size (0.45 eV without RPBE)", "signs": "agree"}, "mean_of_all_copies_eV": {"rev-vdW-DF2": 3.35, "r²SCAN+rVV10": 3.79, "optB88-vdW": 3.46, "RPBE": 5.67}, "in_rev-vdW-DF2": {"copies_by_their_bonds": {"C to 1 Ir (×5)": 2}, "bonds_to_the_slab_Å": {"C–Ir": "2.15 to 2.29"}, "to_the_nearest_other_copy_Å": "4.23", "mean_bader_charge_e": -0.19, "work_function_eV": 4.21, "largest_move_of_a_slab_atom_Å": 0.12, "structure_Å": "C 10.82 8.88 3.03; C 10.32 7.82 2.07; C 8.83 7.58 2.01; C 8.60 6.10 2.04; C 9.93 5.46 2.14; C 10.95 6.47 2.13; C 2.85 3.46 3.03; C 3.33 2.38 2.07; C 4.82 2.12 2.01; C 5.03 0.63 2.04; C 3.69 0.02 2.14; C 2.69 1.05 2.13"}}, {"copies": 3, "per_nm²": 2.5, "each_further_copy_eV": {"rev-vdW-DF2": 4.02, "r²SCAN+rVV10": 4.49, "optB88-vdW": 4.14, "RPBE": 6.85, "range": "2.83 eV, 58% of their mean size (0.47 eV without RPBE)", "signs": "agree"}, "mean_of_all_copies_eV": {"rev-vdW-DF2": 3.57, "r²SCAN+rVV10": 4.02, "optB88-vdW": 3.69, "RPBE": 6.06}, "in_rev-vdW-DF2": {"copies_by_their_bonds": {"C to 1 Ir (×5)": 3}, "bonds_to_the_slab_Å": {"C–Ir": "2.12 to 2.39"}, "to_the_nearest_other_copy_Å": "3.20 to 3.65", "mean_bader_charge_e": -0.28, "work_function_eV": 3.85, "largest_move_of_a_slab_atom_Å": 0.16, "structure_Å": "C -0.59 10.71 3.07; C 0.44 10.22 2.05; C 1.84 10.75 2.11; C 2.77 9.65 2.12; C 2.04 8.39 2.05; C 0.58 8.71 1.99; C 7.17 4.13 3.01; C 7.12 5.40 2.22; C 8.16 6.39 2.16; C 7.57 7.75 2.02; C 6.08 7.57 1.99; C 5.82 6.09 2.03; C 3.34 2.93 3.07; C 2.33 3.42 2.05; C 2.20 4.93 1.99; C 0.74 5.27 2.04; C 0.01 4.01 2.11; C 0.93 2.91 2.10"}}, {"copies": 4, "per_nm²": 3.4, "each_further_copy_eV": {"rev-vdW-DF2": 4.85, "r²SCAN+rVV10": 5.34, "optB88-vdW": 4.98, "RPBE": 7.89, "range": "3.04 eV, 53% of their mean size (0.49 eV without RPBE)", "signs": "agree"}, "mean_of_all_copies_eV": {"rev-vdW-DF2": 3.89, "r²SCAN+rVV10": 4.35, "optB88-vdW": 4.01, "RPBE": 6.52}, "in_rev-vdW-DF2": {"copies_by_their_bonds": {"C to 1 Ir (×5)": 4}, "bonds_to_the_slab_Å": {"C–Ir": "2.11 to 2.29"}, "to_the_nearest_other_copy_Å": "3.33", "mean_bader_charge_e": -0.34, "work_function_eV": 3.67, "largest_move_of_a_slab_atom_Å": 0.11, "structure_Å": "C 10.80 -0.16 3.37; C 10.40 0.58 2.10; C 10.92 1.99 2.11; C 9.83 2.91 2.10; C 8.57 2.17 1.99; C 8.89 0.71 1.96; C 5.35 2.89 3.37; C 4.95 2.14 2.10; C 5.47 0.74 2.11; C 4.37 -0.18 2.10; C 3.11 0.56 1.99; C 3.44 2.02 1.96; C 7.87 8.65 3.24; C 7.53 7.75 2.07; C 8.15 6.39 2.10; C 7.13 5.40 2.10; C 5.81 6.04 2.00; C 6.04 7.52 1.96; C 2.41 5.00 3.24; C 2.07 5.89 2.07; C 2.69 7.25 2.10; C 1.67 8.25 2.10; C 0.35 7.60 2.00; C 0.58 6.12 1.96"}}, {"copies": 5, "per_nm²": 4.2, "each_further_copy_eV": {"rev-vdW-DF2": 9.04, "r²SCAN+rVV10": 9.9, "optB88-vdW": 8.79, "RPBE": 10.96, "range": "2.17 eV, 22% of their mean size (1.11 eV without RPBE)", "signs": "agree"}, "mean_of_all_copies_eV": {"rev-vdW-DF2": 4.92, "r²SCAN+rVV10": 5.46, "optB88-vdW": 4.97, "RPBE": 7.41}, "in_rev-vdW-DF2": {"copies_by_their_bonds": {"C to 1 Ir (×5)": 3, "C to 1 Ir": 1, "C to 1 Ir (×2)": 1}, "bonds_to_the_slab_Å": {"C–Ir": "2.10 to 2.37"}, "to_the_nearest_other_copy_Å": "2.86 to 3.27", "mean_bader_charge_e": -0.26, "work_function_eV": 3.78, "largest_move_of_a_slab_atom_Å": 0.13, "structure_Å": "C 7.99 3.34 4.92; C 9.21 3.07 4.09; C 9.51 3.52 2.82; C 10.80 2.99 2.36; C 11.24 2.17 3.51; C 10.31 2.25 4.52; C 5.68 8.29 3.37; C 6.11 7.64 2.07; C 7.62 7.67 1.97; C 8.10 6.27 2.07; C 6.95 5.40 2.07; C 5.73 6.18 2.00; C 8.69 9.32 5.34; C 8.95 10.02 4.04; C 8.06 10.79 3.32; C 8.72 11.33 2.15; C 10.10 10.82 2.20; C 10.19 10.01 3.35; C 2.95 -0.03 3.25; C 3.52 0.68 2.04; C 3.29 2.18 2.00; C 4.60 2.83 2.12; C 5.64 1.84 2.11; C 5.02 0.50 1.98; C 2.46 5.22 3.37; C 2.05 5.94 2.10; C 0.54 6.07 1.98; C 0.20 7.51 1.99; C 1.45 8.25 2.01; C 2.56 7.34 2.04"}}], "denser_layers": "The search stopped once further copies bound over 3.5 eV more weakly than a lone one on PET-MAD. Beyond 4 in the cell further copies bind over 3.5 eV more weakly than a lone one in rev-vdW-DF2, so those rows are forced packings. A real layer may saturate well before that.", "whether_the_methods_agree_on_further_copies": {"margin_eV": 0.05, "on_each_member's_sign": {"agree": 5, "disagree": 0}, "on_each_pair's_order": {"agree": 10, "disagree": 0}}, "run_times": ["a search for a fragment's layers with the learned potential PET-MAD (158 atoms): 2,008 s on 16 vCPUs (AMD EPYC).", "anneals by molecular dynamics, and relaxations with a learned potential, and not DFT, 5 runs (93 to 145 atoms): 122 to 154 s each on one shared H100.", "relaxations with a learned potential, and not DFT, 5 runs (93 to 145 atoms): 1 to 3 s each on one shared H100.", "rev-vdW-DF2 relaxation of a slab in our DFT code, 22 runs (80 to 145 atoms): 58 to 1,120 s each on 16 vCPUs (AMD EPYC, Intel Xeon).", "rev-vdW-DF2 single point on a slab in our DFT code, with a search for lower electronic states, 7 runs (80 to 145 atoms): 70 to 1,442 s each on 16 vCPUs (AMD EPYC, Intel Xeon).", "r²SCAN+rVV10 single point on a slab in our DFT code, with a search for lower electronic states, 6 runs (80 to 145 atoms): 261 to 1,542 s each on 16 vCPUs (AMD EPYC, Intel Xeon).", "optB88-vdW single point on a slab in our DFT code, with a search for lower electronic states, 6 runs (80 to 145 atoms): 65 to 222 s each on 16 vCPUs (AMD EPYC, Intel Xeon).", "RPBE single point on a slab in our DFT code, with a search for lower electronic states, 6 runs (80 to 145 atoms): 49 to 89 s each on 16 vCPUs (AMD EPYC, Intel Xeon)."]}